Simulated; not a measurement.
{"formula": "CaPt", "space_group": "P6_3/mmc", "property": "optical response and colour of a metal", "method": {"name": "r²SCAN", "program": "dft", "known_error": "In our tests on 21 metals, its reflectance near 633 nm missed the measured one by 4 percentage points in the median, but by 19 to 28 in copper, TiN and AuAl₂, and in an earlier test by 38 in VN."}, "notes": ["The spectrum is that of independent particles, without local fields or spin–orbit coupling. The free electrons' damping isn't calculated, but taken as 0.1 eV. The transitions between bands are smeared by 0.1 eV, and their lifetimes, which would smooth peaks and dips, are left out.", "A reflectance is a flat surface's at normal incidence, and the colour is that of its mirror reflection in daylight. They and ε are means over polarisations. The film is free-standing and has that mean ε, and the sunlight is AM1.5G. The sphere is far smaller than the wavelength, and a value for a range is a mean over photon energy. The dip is the lowest clear local minimum from 390 to 750 nm, and its place is only rough.", "The lowest plasmon is taken as the first energy at which ε₁ rises through zero with an ε₂ under 2, or under 5 if that zero is sharp. The strongest peak of energy loss can lie far higher. Over 8 eV ε₁ often grazes zero, so the plasmon can be many eV wide, and another zero could have counted. Its energy hasn't been tested against measurement."], "caution": "The crystal's structure or ground state is in some doubt; see the notes after the results.", "values": {"unscreened_plasma_energy_of_free_electrons_eV": 4.6, "least_unscreened_plasma_energy_over_polarisations_eV": 3.01, "polarisation_of_plasmon_and_onset": "along c", "lowest_plasmon_eV": 8.35, "interband_onset_eV": null, "reflectance_percent": {"450 nm": 36, "550 nm": 30, "633 nm": 40, "650 nm": 42}, "permittivity_at_633_nm": {"ε1": 0.05, "ε2": 5.1}, "dip_in_reflectance": {"wavelength_nm": 510, "reflectance_percent": 27}, "interband_ε2": {"0.5 eV": 12, "0.75 eV": 5.5, "1 eV": 5.1, "1.25 eV": 5.4, "1.5 eV": 5.4, "2 eV": 4.6, "3 eV": 8.8, "5 eV": 8.5}, "colour_CIELAB": {"L*": 63, "a*": 12, "b*": -3, "C*": 12}, "sunlight_absorbed_by_an_opaque_piece_percent": 54, "daylight_through_a_10_nm_film_percent": 62, "width_of_hyperbolic_range_eV": 0.03, "absorption_of_a_small_sphere_in_water_um2_per_um3": {"400 to 700 nm": 18, "700 to 1350 nm": 7.8}, "mean_interband_ε2_from_800_to_2500_nm": 5.9}, "structure": {"cell": {"a": 4.543, "c": 5.387}, "sites": [["Ca", "2c", "1/3", "2/3", 0.25], ["Pt", "2a", 0, 0, 0]], "relaxed_in": "r²SCAN", "starting_structure": "a calculated one from the Open Quantum Materials Database"}, "ground_state": {"method": "r²SCAN", "program": "dft", "energy_above_hull_meV_per_atom": 0, "magnetic_order": "none"}, "notes_on_the_results": {"notes": ["The free electrons' plasma energy is 4.60 eV (3.0 across c and 6.7 along c). The plasmon is given for light polarised along c, where the crystal conducts best. That polarisation's ε₁ first rises through zero at 2.42 eV, but with an ε₂ of 5.9 that is too damped to count as a plasmon. The lowest zero that is sharp, or has little loss, is the plasmon at 8.35 eV.", "Up to 8 eV, the mean ε₂ of the transitions between bands has local peaks of 6.6 at 1.7 eV, 9.2 at 3.4 eV and 11 at 4.5 eV. For light polarised along c, the ε₂ of the transitions between bands is already over 1 at 0.3 eV, the lowest energy that is looked at, so no onset is given. A clear window, in which it stays under 1 just above the plasmon, is looked for only where the plasmon lies under 5 eV.", "At 633 nm, by axis, ε is 3.7 + 5.2i across c and −7.3 + 4.8i along c. Depending on the polarisation, it reflects 24% across c and 70% along c, a contrast of 46 points.", "Between 0.5 and 5 eV, a small sphere of it in water absorbs with its most prominent peak at 2.17 eV, where its cross-section for each volume is 23 μm² per μm³ and ε is −3.9 + 4.9i for the polarisation that absorbs most. By 5 eV that cross-section has risen further, to 77. The sphere's plasmon needs ε₁ near −3.5 and a small ε₂.", "From 2.73 eV to 4.86 eV, ε₁ is negative for one polarisation and positive for another, and that is the widest of several such stretches. But to count as hyperbolic it has to be larger in size than ε₂ in both, and no such range is 0.05 eV wide. Within that stretch it comes nearest at 4.16 eV, where ε is 6.4 + 7.2i across c and −4.9 + 5.5i along c.", "The remaining notes are on the crystal's structure and ground state.", "Learned potentials relaxed some other structures of this formula and put them higher, and DFT didn't calculate them, so one may still be lower."]}, "run_times": {"this_property": ["r²SCAN single point with independent-particle optics (4 atoms, 800 k-points, 77 bands, k·p interpolation between the k-points): 31 s on 4 vCPUs (AMD EPYC)."]}}